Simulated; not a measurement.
{"formula": "CdBeSe2", "space_group": "I-42d", "property": "large polarons", "method": {"name": "r²SCAN, by Fröhlich's model and Feynman's solution of it, from the band masses, the Born charges and the vibrations at Γ", "program": "dft", "known_error": "In our tests on six simple semiconductors and halides, the electrons' coupling lay within 20% of the value that follows from measurements in five (listed by Devreese, arXiv:cond-mat/0004497) and was half of it in CuCl (whose measured phonon we took from memory), and holes, edges of d or f bands and compounds of Pb, Bi or Po weren't tested."}, "notes": ["Spin–orbit coupling is left out. Where an edge is made of the levels of Se, other than s levels, it can change that carrier's mass severalfold, and the other values change with the mass.", "Masses are in electron masses, at the polar phonons' energy from each band edge, and α is the Fröhlich coupling. The model leaves out short-range forces, which can trap a carrier whatever its α.", "The remaining notes are on the crystal's structure and ground state.", "The gap in r²SCAN is typically 20 to 30% too narrow, by our tests."], "values": {"electron_frohlich_coupling": 0.535, "electron_polaron_binding_meV": 17, "electron_polaron_mass_m_e": 0.21, "hole_frohlich_coupling": 0.909, "hole_polaron_binding_meV": 30, "hole_polaron_mass_m_e": 0.71, "mean_longitudinal_polar_phonon_meV": 32}, "structure": {"cell": {"a": 5.731, "c": 10.8}, "sites": [["Cd", "4a", 0, 0, 0], ["Be", "4b", 0, 0, 0.5], ["Se", "8d", 0.3088, 0.25, 0.125]], "relaxed_in": "r²SCAN", "starting_structure": "a calculated one from the Alexandria database"}, "ground_state": {"method": "r²SCAN", "program": "dft", "energy_above_hull_meV_per_atom": 29, "magnetic_order": "none"}, "notes_on_the_results": {"notes": ["ε∞ is 6.14 and ε₀ is 9.47, and 1/ε∞ − 1/ε₀, as a mean over directions, is 0.0573. The longitudinal polar modes that screen most lie between 12 and 62 meV. One mean stands for them only roughly.", "Electrons, at Γ: the conductivity mass is 0.19, and α uses ⟨√m⟩² = 0.19. Summed over the polar modes, α is 0.53, and with a mean phonon of 32 meV the length √(ħ/2mω) is 25.2 Å. The polaron is bound by 17.4 meV, and its mass is 0.21.", "Holes, at Γ: the conductivity mass is 0.59, and α uses ⟨√m⟩² = 0.55. Summed over the polar modes, α is 0.91, and with a mean phonon of 32 meV the length √(ħ/2mω) is 14.6 Å. The polaron is bound by 29.8 meV, and its mass is 0.71. By direction and band, the masses run from about 0.20 to 0.75 or more, so one mass stands for them only roughly.", "Each band within 0.12 eV of an edge is calculated out to 0.4 Å⁻¹ from it, and interpolated smoothly between the calculated directions. The conductivity mass is from the carriers' mean squared speed in those bands, by Boltzmann's weights. Their kT is set to two fifths of the phonons' energy, so that a parabolic band's current would be carried at that energy.", "For the coupling and the range of masses, a band is taken as a parabola in each direction, which understates α and the polaron's mass where it flattens further out. Where it doesn't reach the phonons' energy, the parabola is fitted where it comes nearest to that, and is rough. In the coupling, a split-off band counts by its Boltzmann factor at 300 K, or is left out if it's over 0.04 eV away and flat in some direction. A polaron's mass is the conductivity mass times the factor that Feynman's whole solution gives for the ellipsoid that best fits its band."]}, "run_times": {"this_property": ["r²SCAN DFPT Γ-point phonons, permittivity and Born charges with their ground state (8 atoms, 5×5×5 k-mesh, further k-points of its own for the field's response): 42 s on 16 vCPUs (AMD EPYC).", "r²SCAN single point with band energies (8 atoms, 75 k-points, bands at 49 k-points): 20 s on 4 vCPUs (AMD EPYC).", "Together these used 13 vCPU-minutes."]}}